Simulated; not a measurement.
{"formula": "TbVO4", "space_group": "I4_1/amd", "property": "the elastic constants, and the bulk, shear and Young's moduli", "method": {"name": "small strains, starting from the crystal as relaxed in PBEsol", "program": "our DFT code", "run_in": "PBEsol", "as_run": ["Our DFT code strained the relaxed crystal, in PBEsol."], "in_general": "The cell is strained slightly along each independent direction, its atoms are relaxed, and the elastic constants are read from the stresses, in the ground state's own method and magnetic order. The moduli are Hill's means for a dense polycrystal at 0 K. They say how a perfect crystal gives at first, and nothing of when it yields or breaks. Our DFT code, VASP or ABINIT gives the forces and stresses, and our own scripts fit the constants to them. Outside our DFT code they also relax the atoms, and they correct VASP's stress for its cutoff.", "caveats": ["Our PAW files hold the 4f electrons of Tb in the core, as those of a trivalent ion, so its 4f moments and levels are left out unless a method treats that shell by name."]}, "notes": ["Our DFT code strained the relaxed crystal, in PBEsol."], "caution": "Some of these results are doubtful; see the notes after them.", "values": {"bulk_modulus_in_GPa": 140, "shear_modulus_in_GPa": 51, "Young's_modulus_in_GPa": 136}, "structure": {"origin_choice": 2, "cell": {"a": 7.141, "c": 6.25}, "sites": [["Tb", "4a", 0, 0.75, 0.125], ["V", "4b", 0, 0.25, 0.375], ["O", "16h", 0, 0.0662, 0.2004]], "relaxed_in": "PBEsol", "starting_structure": "a measured one from the Crystallography Open Database"}, "notes_on_the_results": {"notes": ["Elastic constants in GPa (atoms relaxed under strains of about 1%, x along a and y in the plane of a and b): C₁₁ = 254, C₁₂ = 49.6, C₁₃ = 88.0, C₃₃ = 324, C₄₄ = 45.5, C₆₆ = 16.0.", "A polycrystal, by Hill's mean: bulk modulus 140 GPa, shear modulus 50.7 GPa, Young's modulus 136 GPa, Poisson's ratio 0.34. The crystal is so anisotropic that the mean is only a rough guide, since Reuss's and Voigt's bounds put the shear modulus between 39.5 and 61.8 GPa."]}, "run_times": {"this_calculation": ["Our DFT code, PBEsol relaxation in a fixed cell for the elastic constants, 4 runs (12 atoms, 5×5×5 k-mesh): from 23 s (4 steps) to 37 s (6 steps) on 4 vCPUs (AMD EPYC), summing to 2.0 min."]}}